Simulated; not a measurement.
{"formula": "Ni2PdF6", "space_group": "P4_2/mnm", "property": "band gap", "method": {"name": "HSE06, without phonons or spin–orbit coupling", "program": "dft", "known_error": "In our tests on 44 magnetic insulators of 3d metals, HSE06 missed the measured gap, mostly an edge of absorption, by 0.7 eV on average, and was usually too wide."}, "notes": ["Excitations within a partly filled d shell can absorb light far below this gap.", "The remaining notes are on the crystal's structure and ground state.", "r²SCAN+U can choose the wrong magnetic order, or give one to a crystal that really has none."], "structure": {"cell": {"a": 4.788, "c": 9.483}, "sites": [["Ni", "4e", 0, 0, 0.3327], ["Pd", "2a", 0, 0, 0], ["F", "4f", 0.3166, 0.3166, 0], ["F", "8j", 0.296, 0.296, 0.3226]], "relaxed_in": "r²SCAN+U (U = 2.4 eV on Ni)", "starting_structure": "a calculated one from the Alexandria database"}, "values": {"band_gap_eV": 3.88, "gap_type": "indirect", "valence_top_at": "R", "conduction_bottom_at": "M", "least_direct_gap_eV": 3.95, "least_direct_gap_at": "M", "sizes_of_the_largest_moments_within_atomic_spheres_μB": {"Ni": 1.75, "Pd": 1.46}}, "ground_state": {"method": "r²SCAN+U", "program": "dft", "energy_above_hull_meV_per_atom": 16, "band_gap_eV": 2.16, "magnetic_order": "antiferromagnetic"}, "run_times": {"this_property": ["HSE06 single point with band energies (18 atoms, 75 k-points, bands at 5 k-points, spin-polarised): 62 s on 16 vCPUs (AMD EPYC)."]}}